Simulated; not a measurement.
{"formula": "La8Te4SeS3", "space_group": "R-3m", "property": "plasma frequency and Fermi velocity", "method": {"name": "r²SCAN+rVV10", "program": "The DFT code and BoltzTraP2 26.3.1", "known_error": "In our tests on 28 metals, its plasma frequencies missed the measured ones by 13% in the median and were mostly too high, most of all in the magnets Fe and FeSn, at 1.7 and 2.6 times the measured."}, "notes": ["BoltzTraP2 interpolated the bands from 2496 irreducible k-points. The sums over the Fermi surface are at 300 K, without spin–orbit coupling. The plasma frequency is Drude's, unscreened. All electrons are taken to have one mean free path λ, which isn't calculated. Correlations that make electrons heavier are left out."], "structure": {"cell": {"a": 8.683, "c": 21.847}, "sites": [["La", "6c", 0, 0, 0.2369], ["La", "18h", 0.1628, 0.8372, 0.0954], ["Te", "3a", 0, 0, 0], ["Te", "9e", 0.5, 0, 0], ["Se", "3b", 0, 0, 0.5], ["S", "9d", 0.5, 0, 0.5]], "relaxed_in": "r²SCAN+rVV10", "starting_structure": "a calculated one from the Alexandria database"}, "values": {"plasma_frequency_eV": 2.17, "rms_fermi_velocity_1e5_m_per_s": 3.98, "resistivity_times_mean_free_path_1e-16_ohm_m2": 43.9, "lowest_plasma_frequency_eV": 1.29, "highest_plasma_frequency_eV": 2.5, "resistivity_times_mean_free_path_along_best_axis_1e-16_ohm_m2": 33.8, "resistivity_times_mean_free_path_along_worst_axis_1e-16_ohm_m2": 109}, "ground_state": {"method": "r²SCAN+rVV10", "program": "dft", "energy_above_hull_meV_per_atom": 4, "magnetic_order": "none"}, "notes_on_the_results": {"notes": ["The plasma frequency is 2.50 eV in the ab plane and 1.29 along c, with a root mean square of 2.17. On their own k-mesh, these sums have 0.34 states per eV and atom at the Fermi level.", "The resistivity times λ is 33.8 × 10⁻¹⁶ Ω m² in the ab plane and 109 along c, with a harmonic mean of 43.9."]}, "run_times": {"this_property": ["r²SCAN+rVV10 single point with band energies, 13 runs (16 atoms, 100 k-points): from 15 s (bands at 28 k-points) to 2.5 min (bands at 832 k-points) on 16 vCPUs (AMD EPYC), summing to 16 min.", "BoltzTraP2, band interpolation and Boltzmann transport, 6 runs (16 atoms, 8 bands): from 2 s (28 irreducible k-points) to 41 s (2,496 irreducible k-points) on 4 vCPUs (AMD EPYC), summing to 60 s.", "Together these used 4.3 vCPU-hours."]}}